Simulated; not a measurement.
{"subject": "Si₃Ge with N on 6.25% of the Ge sites (7.5×10²⁰ cm⁻³)", "series": ["Dopants on 6.25% of the Ge sites of Si₃Ge (7.5×10²⁰ cm⁻³)", "N on Ge in Si₃Ge"], "host": {"name": "Si₃Ge", "space_group": "P-4m2", "conventional_vectors_ang": {"a": [0.0, -3.886, 0.0], "b": [3.886, 0.0, 0.0], "c": [0.0, 0.0, 5.493]}, "about": "Its lattice was relaxed beforehand in our DFT code, with r²SCAN. It's an ordered model of an alloy whose real crystals are usually disordered.", "conduction_edge_at": "M", "valence_edge_at": "Γ"}, "cell": {"about": "One neutral dopant in a periodic cell with the undoped lattice, so the dopants form an ordered array, all of them substitutional, with no pairs, clusters or compensating defects. It doesn't show whether so much can be dissolved, or how much of it would be active in a real sample. In particular, one neutral dopant can't form a negative DX centre by taking another's electron.", "formula": "Ge15Si48N", "nearest_dopants_apart_ang": 11.0, "vectors_ang": [[0.0, 0.0, -10.985], [7.771, 7.771, 5.493], [7.771, -7.771, -5.493]]}, "structure": {"method": "r²SCAN in VASP 6.6.1 (our patched build), on a k-mesh of 3×3×3, through Γ, with our own optimiser. PBEsol first relaxed 6 starts with no symmetry in a cell of 64 atoms: the dopant on its site, with its neighbours moved out or in, with a bond broken in either of two ways, and shaken. r²SCAN then relaxed the lowest few there, each with the symmetry that it nearly had, and the best once more with no symmetry and a bond stretched. A form with less symmetry is taken only if it's lower by about 0.03 eV. In r²SCAN, a dopant whose valence differs from the replaced atom's began with a moment, and unless one is given lost it, or was lower without it. A hybrid's own relaxation, which wasn't run, might trap a carrier that this leaves free.", "site": "Ge site, beside 4 Si", "point_group": "m", "keeps_the_site's_symmetry": false, "dopant's_move_ang": 0.6, "bonds_ang": ["Si 1.847", "Si 1.847", "Si 1.848", "Si 3.149"], "moment_bohr_magnetons": 1.0, "the_replaced_atom's_bonds_ang": ["Si 2.396", "Si 2.396", "Si 2.396", "Si 2.396"], "atoms_near_the_dopant_ang": ["N 0.000 0.000 0.000", "Si 1.584 -0.328 -0.892", "Si -1.584 -0.329 -0.892", "Si 0.000 1.225 1.384", "Si 0.000 -2.543 1.857", "Si 1.915 1.505 -2.364", "Si -1.915 1.505 -2.364", "Ge 0.000 3.396 0.334", "Si -1.845 -2.332 -2.271", "Si 1.845 -2.332 -2.271", "Si 1.867 1.363 2.964", "Si -1.867 1.363 2.964", "Ge 3.726 -0.463 0.355", "Ge -3.726 -0.463 0.355", "Si 0.000 1.509 -3.751", "Si -1.961 3.469 -1.040", "Si 1.961 3.469 -1.040"], "other_forms": [{"energy_over_it_eV": 0.28, "site": "Ge site, beside 4 Si", "point_group": "-42m", "keeps_the_site's_symmetry": true, "dopant's_move_ang": 0.0, "bonds_ang": ["Si 2.039", "Si 2.039", "Si 2.039", "Si 2.039"]}], "notes": ["Another site or form lies close, and the other methods might prefer it."]}, "lattice_strain": {"method": "r²SCAN in VASP 6.6.1 (our patched build): the doped cell's stress, less the undoped cell's and corrected for the plane waves' cutoff and the forces left on its atoms, over the host's stiffness. This is the strain that would free the cell, to first order, averaged over the dopant's orientations. It includes the free carriers' own effect. The bands below are at the undoped lattice, and the gap's further change is the undoped host's under this strain, in r²SCAN.", "known_error": "Against measured lattices, for 17 dopants in Si, Ge, diamond, GaAs, GaSb and two oxides, the median error in the strain over the dopants' density was 0.25 Å³, or 9%, with every sign right, which passed our check. In those oxides, Nb's in SrTiO₃ was 1% too large, and Sn's in In₂O₃ 37% too small. It has no layered host.", "mean_linear_strain_percent": -0.523, "by_axis_percent": {"across c": -0.522, "along c": -0.524}, "linear_strain_over_the_dopants'_density_ang3": -6.93, "gap's_further_change_eV": -0.031}, "bands": {"method": "Each method is a self-consistent run in VASP 6.6.1 (our patched build) on the structure above, with a Gaussian smearing of 0.08 eV and no spin–orbit coupling. Our own script unfolds its orbitals by projecting them on the host's Bloch states. A doped cell's band edge is where most of the weight of the host's edge state has gone, so the dopant's own states may lie in the gap beyond it. Where the dopant splits degenerate states, an edge or valley is the mean of those that fold onto one k-point of the cell. Changes are from the same cell with no dopant, and an edge's own shift is against the mean potential at the cores of the host's atoms beyond the dopant's neighbours. A share on an atom is that of the weight within all the atoms' spheres. Carriers count as free where over half of their orbital (or 35%, if that gives a whole number of them) lies on the host's few states nearest the edge, or nearly all on its nearest dozen, and the edge itself holds some. Two filled orbitals that share one such state evenly count as one. The plane waves reach 430 eV, with the PAW files Ge_GW, N_GW and Si_GW.", "known_error": "Which of a dopant's carriers are bound, and its own levels, weren't checked against measurements, and one dopant in a cell can't be a mixture of charge states. Mo on 6.25% of In₂O₃'s In sites has no free electrons here in HSE06, though measured Mo-doped films have 2 to 5×10²⁰ cm⁻³. In our tests on F in ZnO and Al in Si, a cutoff of 620 eV with finer grids moved the meta-GGAs' change of gap, Fermi level and mass by at most 1%. For Al in 54 atoms of Si, a finer k-mesh moved HSE06's by 3%, 1% and under 1%. The array's shape matters. For 147 dopants in two shapes of cell, scaled to one concentration, r²SCAN's change of gap differed by a median of 0.012 eV (28% of it), and for one in ten by over 0.04 eV, or more than its own size.", "HSE06, a screened hybrid": {"k_mesh": "2×2×2, shifted off Γ", "spin": "It was started with a moment, and the array's moments are all parallel. An edge's level is the two spins' mean.", "outcome": "It gives no free carriers.", "moment_bohr_magnetons": {"cell": 1.0, "in_the_dopant's_sphere": 0.05, "in_its_neighbours'": 0.23}, "undoped_gap_eV": 0.907, "gap_change_eV": 0.039, "conduction_edge": {"shift_eV": -0.013, "weight_kept_percent": 69, "on_the_dopant_percent": 2.7, "split_in_the_minority_spin_between": [{"shift_eV": -0.11, "weight_percent": 69}, {"shift_eV": 0.206, "weight_percent": 17}], "minority_spin_over_majority_eV": -0.194}, "valence_edge": {"shift_eV": -0.053, "weight_kept_percent": 87, "on_the_dopant_percent": 1.9, "split_in_the_minority_spin_between": [{"shift_eV": -0.147, "weight_percent": 8}, {"shift_eV": -0.091, "weight_percent": 45}, {"shift_eV": -0.009, "weight_percent": 34}], "minority_spin_over_majority_eV": -0.023}, "gap_between_the_cell's_filled_and_empty_bands_at_the_k_points_run_eV": 0.676, "next_valleys": [{"band": "conduction", "at": "0.33 of the way from Γ to Z", "from_the_edge_when_undoped_eV": 0.179, "change_eV": -0.037}], "notes": ["The cell's own gap is narrower than that between these edges, since other states lie between them."]}, "r²SCAN, a meta-GGA": {"k_mesh": "3×3×3, through Γ", "spin": "It was started with a moment, and the array's moments are all parallel. An edge's level is the two spins' mean.", "outcome": "It gives no free carriers.", "moment_bohr_magnetons": {"cell": 1.0, "in_the_dopant's_sphere": 0.05, "in_its_neighbours'": 0.23}, "undoped_gap_eV": 0.553, "gap_change_eV": 0.056, "conduction_edge": {"shift_eV": -0.006, "weight_kept_percent": 69, "on_the_dopant_percent": 2.6, "split_in_the_minority_spin_between": [{"shift_eV": -0.103, "weight_percent": 69}, {"shift_eV": 0.208, "weight_percent": 17}], "minority_spin_over_majority_eV": -0.195}, "valence_edge": {"shift_eV": -0.062, "weight_kept_percent": 85, "on_the_dopant_percent": 2.2, "split_in_the_minority_spin_between": [{"shift_eV": -0.095, "weight_percent": 44}, {"shift_eV": -0.025, "weight_percent": 34}], "minority_spin_over_majority_eV": -0.02}, "gap_between_the_cell's_filled_and_empty_bands_at_the_k_points_run_eV": 0.363, "next_valleys": [{"band": "conduction", "at": "0.33 of the way from Γ to Z", "from_the_edge_when_undoped_eV": 0.189, "change_eV": -0.046}], "notes": ["The cell's own gap is narrower than that between these edges, since other states lie between them."]}, "TASK, a meta-GGA made for band gaps": {"k_mesh": "3×3×3, through Γ", "spin": "It was started with a moment, and the array's moments are all parallel. An edge's level is the two spins' mean.", "outcome": "It gives no free carriers.", "moment_bohr_magnetons": {"cell": 1.0, "in_the_dopant's_sphere": 0.05, "in_its_neighbours'": 0.28}, "undoped_gap_eV": 0.756, "gap_change_eV": 0.06, "conduction_edge": {"shift_eV": -0.005, "weight_kept_percent": 73, "on_the_dopant_percent": 2.4, "split_in_the_minority_spin_between": [{"shift_eV": -0.097, "weight_percent": 73}, {"shift_eV": 0.264, "weight_percent": 15}], "minority_spin_over_majority_eV": -0.184}, "valence_edge": {"shift_eV": -0.065, "weight_kept_percent": 87, "on_the_dopant_percent": 2.1, "split_in_the_minority_spin_between": [{"shift_eV": -0.162, "weight_percent": 7}, {"shift_eV": -0.101, "weight_percent": 45}, {"shift_eV": -0.028, "weight_percent": 35}], "minority_spin_over_majority_eV": -0.024}, "gap_between_the_cell's_filled_and_empty_bands_at_the_k_points_run_eV": 0.548, "next_valleys": [{"band": "conduction", "at": "0.33 of the way from Γ to Z", "from_the_edge_when_undoped_eV": 0.254, "change_eV": -0.063}], "notes": ["The cell's own gap is narrower than that between these edges, since other states lie between them."]}, "LAK, a meta-GGA made for gaps and bonding": {"k_mesh": "3×3×3, through Γ", "spin": "It was started with a moment, and the array's moments are all parallel. An edge's level is the two spins' mean.", "outcome": "It gives no free carriers.", "moment_bohr_magnetons": {"cell": 1.0, "in_the_dopant's_sphere": 0.06, "in_its_neighbours'": 0.26}, "undoped_gap_eV": 0.929, "gap_change_eV": 0.026, "conduction_edge": {"shift_eV": -0.023, "weight_kept_percent": 69, "on_the_dopant_percent": 3.2, "split_in_the_minority_spin_between": [{"shift_eV": -0.109, "weight_percent": 69}, {"shift_eV": 0.196, "weight_percent": 17}], "minority_spin_over_majority_eV": -0.173}, "valence_edge": {"shift_eV": -0.048, "weight_kept_percent": 88, "on_the_dopant_percent": 2.0, "split_in_the_minority_spin_between": [{"shift_eV": -0.135, "weight_percent": 10}, {"shift_eV": -0.087, "weight_percent": 45}, {"shift_eV": 0.004, "weight_percent": 33}], "minority_spin_over_majority_eV": -0.019}, "gap_between_the_cell's_filled_and_empty_bands_at_the_k_points_run_eV": 0.696, "next_valleys": [{"band": "conduction", "at": "0.33 of the way from Γ to Z", "from_the_edge_when_undoped_eV": 0.156, "change_eV": -0.03}], "notes": ["The cell's own gap is narrower than that between these edges, since other states lie between them."]}, "agreement": "The methods agree on the number of free carriers. At the undoped lattice the gap widens in HSE06, r²SCAN, TASK and LAK."}, "run_times": ["PBEsol relaxation of a doped cell in VASP, 6 runs (64 atoms): 311 to 760 s each on 8 vCPUs (AMD EPYC, Intel Xeon).", "r²SCAN relaxation of a doped cell in VASP, 3 runs (64 atoms): 810 to 1,831 s each on 32 vCPUs (AMD EPYC).", "r²SCAN bands of the doped cell in VASP (64 atoms): 1,336 s on 32 vCPUs (AMD EPYC).", "r²SCAN bands of the undoped cell in VASP (64 atoms): 377 s on 32 vCPUs (AMD EPYC).", "TASK bands of the doped cell in VASP (64 atoms): 749 s on 32 vCPUs (AMD EPYC).", "TASK bands of the undoped cell in VASP (64 atoms): 253 s on 32 vCPUs (Intel Xeon).", "LAK bands of the doped cell in VASP (64 atoms): 923 s on 32 vCPUs (AMD EPYC).", "LAK bands of the undoped cell in VASP (64 atoms): 809 s on 32 vCPUs (AMD EPYC).", "HSE06 bands of the doped cell in VASP (64 atoms): 4,844 s on 32 vCPUs (Intel Xeon).", "HSE06 bands of the undoped cell in VASP (64 atoms): 2,957 s on 32 vCPUs (AMD EPYC).", "r²SCAN stress of the doped cell in VASP (64 atoms): 1,697 s on 32 vCPUs (AMD EPYC).", "r²SCAN stress of the undoped cell in VASP (64 atoms): 439 s on 32 vCPUs (Intel Xeon)."]}